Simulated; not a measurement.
{"material": "amorphous SiO₂/largely crystalline HfO₂ with an oxide layer of 75% Yb and 25% In", "family": "dipole layers between amorphous silica and largely crystalline hafnia", "design": {"dopant": "Yb", "codopant": "In", "share": 25}, "added_cations_1e14_per_cm2": {"In": 1.81, "Yb": 5.44}, "method": "Learned potentials made this structure. NEP89 quenched the two films, and PET-MAD relaxed them, and then, with every mass set to 25 u, melted the middle of the stack at 5000 K, held it at 3200 K for 4.5 ps, cooled it to 1400 K in 9 ps and then to 100 K, and relaxed it. r²SCAN in VASP at 420 eV (PAW, Γ point, dipole correction) then relaxed it for up to 12 steps, towards 0.12 eV/Å. Atoms tagged 0 stayed where the potentials put them, and those tagged 2 moved as one body. A threshold shift is the vacuum step of a blank, which is the same stack with a layer of HfO₂, less this stack's. The learned potential is poor for open 4f shells, so it melted Lu in place of Yb, and only the DFT relaxation tells the two apart. There Yb is trivalent, with its 4f electrons held in the core, so their levels are left out of the gap. Our DFT code has no PAW file of Eu, Gd or Yb with 4f in the core, so VASP calculated these cells. The undoped ones are our DFT code's.", "check_against_measurements": "This method missed its check: for six elements, differences between mean shifts were 0.32 V off, where 0.25 was allowed and predicting no change gives 0.44. That supports a large change's direction, and not its size. The other quantities are unchecked. No measured shift was compared for In. No measured shift was compared for Yb.", "limits": "There is no silicon channel, gate metal or fixed charge, and the layer was put at the interface by hand. The potentials have no explicit long-range electrostatics. PET-MAD's energies favour large dipoles more than r²SCAN's do, so it probably exaggerates differences between layers. The slab's free faces can set its gap. The melt's height is fixed by an assumed volume for each oxide, which the added thickness mostly repeats.", "note": "This is one small glass. Its step scatters from glass to glass by 0.6 to 1.2 V, depending on the layer, so only the mean of many is a prediction. A state's shares are of its weight inside VASP's PAW spheres, and another division would give other shares.", "zero_of_the_shifts": "The blank only adds HfO₂ to HfO₂, which should shift nothing, yet its vacuum step lies 0.26 ± 0.05 V from that of the stack with no layer, for an unknown cause. So the zero of these shifts is unsure by about that much, and those from the blank were mostly more negative than the measured ones. This layer's mean shift is negative from the blank and positive from the stack with no layer, so the calculation doesn't show which way it moves a threshold.", "threshold_shift_of_all_cells_V": {"mean": -0.165, "standard_error": 0.072, "cells": 125, "mean_from_the_stack_with_no_layer": 0.103}, "r2SCAN": {"vacuum_step_hafnia_less_silica_eV": -1.124, "slab_gap_eV": 3.809, "highest_filled_state_shares": {"O": 0.92, "Si": 0.0, "Hf": 0.06, "Yb": 0.02, "In": 0.0}, "lowest_empty_state_shares": {"O": 0.32, "Si": 0.0, "Hf": 0.29, "Yb": 0.08, "In": 0.31}, "threshold_shift_V": -0.436, "largest_force_left_eV_per_angstrom": 0.527, "dopants": {"In": {"effective_coordination_number": 4.67, "oxygen_bond_angstrom": 2.109, "share_of_its_oxygens_on_Si": 0.1, "share_of_its_oxygens_on_Hf": 0.9}, "Yb": {"effective_coordination_number": 5.1, "oxygen_bond_angstrom": 2.193, "share_of_its_oxygens_on_Si": 0.56, "share_of_its_oxygens_on_Hf": 0.59}}, "Si_O_Si_bridges": 39, "oxygens_on_one_Si": 18, "O_O_bonds": 0}, "structure_from_the_learned_potentials": {"cell_angstrom": [10.5, 10.5, 29.0], "elements": "O O Si O O O O Si Si O O Si O O O Si O O Si Si Si O O Si O O O Si O O Si Si O O O O O Si Si O O O Si Si O O Si O O Si O O O O O O O O O Si O Si Si O O O O Si Si O O Si O Hf O Hf O Hf Hf O O Hf Hf O O O O Hf O O O O O O O Hf O Hf O Hf O Hf O O Hf O O Hf O O O Hf O Hf O O O O O Hf O O O Hf O O O O Hf Hf O Hf Hf Hf O O O Hf O O O O O Hf O O O O Yb In O Yb O Yb O In O Yb O Yb O O O Yb", "tags": "01110100010100111001001000001100110001001010111011101010000110101111011111221112112122221122211211111212211122222222111112111212122112122221122211111111111111111111", "positions_angstrom": [[2.293, 9.936, 7.183], [4.58, 5.549, 13.003], [1.144, 7.79, 12.878], [8.072, 7.25, 10.067], [10.026, 10.475, 7.388], [7.388, 5.428, 12.869], [7.614, 9.796, 6.08], [3.198, 8.731, 6.589], [0.568, 2.601, 8.656], [3.804, 2.78, 10.259], [9.346, 1.275, 5.292], [3.98, 1.418, 11.095], [1.461, 1.271, 8.664], [9.196, 4.045, 5.423], [2.63, 3.861, 13.215], [7.001, 6.058, 9.668], [1.967, 6.392, 13.084], [6.15, 9.936, 8.235], [1.002, 10.329, 8.083], [7.112, 8.666, 13.965], [3.392, 6.002, 7.465], [3.493, 7.612, 7.742], [3.5, 2.397, 15.261], [0.441, 7.893, 5.789], [5.853, 1.203, 6.274], [0.282, 7.858, 7.43], [1.754, 5.787, 7.532], [6.083, 5.442, 6.731], [7.082, 2.562, 14.638], [5.3, 0.562, 10.688], [0.398, 6.431, 8.241], [9.341, 2.633, 6.212], [5.869, 6.182, 10.846], [2.954, 5.167, 10.939], [2.081, 8.043, 5.517], [0.166, 2.857, 7.114], [4.703, 9.292, 6.107], [3.045, 4.112, 9.714], [6.062, 10.117, 6.619], [10.09, 9.16, 5.208], [9.718, 3.988, 11.778], [6.029, 2.026, 8.734], [10.079, 10.326, 18.59], [9.2, 10.286, 5.983], [0.834, 9.534, 9.54], [1.541, 3.726, 9.278], [1.461, 9.935, 11.016], [9.614, 5.577, 7.645], [7.66, 2.378, 11.464], [3.041, 5.285, 12.55], [9.69, 2.588, 9.555], [6.267, 6.156, 8.174], [7.704, 9.473, 12.659], [4.55, 5.86, 6.264], [2.659, 0.511, 10.964], [10.116, 6.56, 5.277], [7.469, 5.895, 5.958], [5.995, 3.833, 6.735], [8.076, 2.392, 7.192], [6.384, 0.553, 9.426], [0.945, 8.716, 14.208], [9.087, 5.544, 6.068], [8.732, 3.291, 10.707], [3.85, 4.76, 8.435], [0.127, 10.382, 11.86], [2.035, 8.623, 11.774], [7.935, 4.676, 9.957], [6.01, 6.172, 12.492], [6.465, 2.39, 7.217], [7.793, 0.119, 10.025], [0.416, 6.494, 9.798], [3.043, 2.382, 13.691], [8.526, 6.262, 18.123], [7.976, 2.315, 19.857], [4.627, 0.579, 21.783], [8.119, 1.841, 23.362], [9.863, 1.993, 20.294], [2.176, 1.406, 16.707], [0.354, 0.122, 14.028], [6.365, 2.992, 23.791], [6.758, 1.198, 16.786], [8.678, 1.529, 16.013], [9.866, 4.427, 22.26], [6.735, 4.754, 16.253], [4.627, 5.829, 21.778], [9.872, 0.551, 23.736], [1.116, 0.585, 21.778], [4.621, 7.089, 23.359], [7.832, 8.643, 17.779], [8.281, 3.585, 18.326], [9.875, 8.242, 23.789], [8.123, 8.557, 21.976], [4.624, 8.556, 21.97], [1.129, 3.065, 17.768], [1.808, 1.372, 13.617], [4.62, 1.841, 23.362], [6.204, 1.455, 19.637], [9.285, 7.521, 16.668], [2.591, 10.062, 16.444], [6.818, 5.057, 18.262], [10.48, 4.436, 19.705], [1.117, 1.842, 23.361], [9.987, 7.199, 20.087], [1.116, 3.309, 21.969], [1.119, 7.092, 23.356], [3.1, 1.909, 20.083], [6.253, 9.789, 14.796], [1.124, 6.143, 19.682], [6.376, 0.551, 23.734], [4.619, 3.303, 21.967], [2.869, 5.799, 23.721], [9.872, 9.679, 22.262], [8.115, 5.835, 21.779], [2.868, 4.422, 22.257], [8.117, 3.308, 21.971], [1.111, 5.832, 21.776], [9.448, 3.292, 15.924], [2.584, 4.457, 20.152], [3.187, 9.553, 20.138], [10.055, 4.513, 17.489], [4.984, 4.205, 17.876], [2.87, 8.239, 23.787], [0.681, 6.223, 17.71], [4.48, 0.531, 19.487], [6.311, 9.212, 20.229], [6.37, 5.8, 23.735], [0.276, 0.907, 15.891], [6.37, 8.241, 23.792], [4.709, 7.889, 19.867], [6.375, 9.675, 22.265], [8.127, 0.584, 21.78], [1.153, 2.602, 19.781], [8.175, 7.913, 19.69], [6.368, 4.426, 22.262], [4.669, 9.178, 18.178], [9.867, 2.993, 23.789], [2.87, 0.55, 23.729], [8.121, 7.089, 23.363], [2.868, 2.991, 23.787], [4.011, 1.507, 17.732], [9.469, 9.676, 19.963], [1.122, 8.559, 21.965], [9.866, 5.801, 23.731], [2.873, 9.675, 22.262], [8.995, 0.879, 18.007], [6.272, 6.751, 19.345], [9.535, 5.752, 15.795], [2.908, 7.158, 19.24], [2.193, 8.985, 18.129], [6.249, 9.712, 16.896], [1.116, 0.504, 18.664], [5.456, 2.799, 16.276], [4.252, 1.801, 12.693], [8.089, 4.542, 14.681], [10.485, 9.0, 17.619], [4.397, 3.517, 19.658], [8.209, 8.093, 15.043], [8.895, 9.153, 10.93], [10.13, 7.595, 12.306], [7.091, 1.145, 13.008], [6.095, 7.587, 13.298], [8.931, 0.729, 14.148], [6.482, 4.051, 20.146], [9.504, 5.946, 11.199]]}, "structure_after_r2SCAN": {"cell_angstrom": [10.5, 10.5, 29.0], "elements": "O O Si O O O O Si Si O O Si O O O Si O O Si Si Si O O Si O O O Si O O Si Si O O O O O Si Si O O O Si Si O O Si O O Si O O O O O O O O O Si O Si Si O O O O Si Si O O Si O Hf O Hf O Hf Hf O O Hf Hf O O O O Hf O O O O O O O Hf O Hf O Hf O Hf O O Hf O O Hf O O O Hf O Hf O O O O O Hf O O O Hf O O O O Hf Hf O Hf Hf Hf O O O Hf O O O O O Hf O O O O Yb In O Yb O Yb O In O Yb O Yb O O O Yb", "tags": "01110100010100111001001000001100110001001010111011101010000110101111011111221112112122221122211211111212211122222222111112111212122112122221122211111111111111111111", "positions_angstrom": [[2.293, 9.936, 7.183], [4.556, 5.548, 12.884], [1.072, 7.773, 12.887], [8.074, 7.27, 9.982], [10.026, 10.475, 7.388], [7.396, 5.667, 12.592], [7.614, 9.796, 6.08], [3.198, 8.731, 6.589], [0.568, 2.601, 8.656], [3.814, 2.794, 10.204], [9.346, 1.275, 5.292], [4.034, 1.418, 11.005], [1.461, 1.271, 8.664], [9.196, 4.045, 5.423], [2.526, 3.892, 12.874], [6.982, 6.094, 9.628], [1.934, 6.401, 13.03], [6.15, 9.936, 8.235], [1.002, 10.329, 8.083], [7.095, 8.671, 13.632], [3.392, 6.002, 7.465], [3.493, 7.612, 7.742], [3.623, 2.759, 14.966], [0.441, 7.893, 5.789], [5.853, 1.203, 6.274], [0.282, 7.858, 7.43], [1.754, 5.787, 7.532], [6.083, 5.442, 6.731], [7.278, 2.578, 14.267], [5.356, 0.546, 10.649], [0.398, 6.431, 8.241], [9.341, 2.633, 6.212], [5.768, 6.243, 10.699], [2.957, 5.3, 10.798], [2.081, 8.043, 5.517], [0.166, 2.857, 7.114], [4.703, 9.292, 6.107], [3.041, 4.125, 9.688], [6.062, 10.117, 6.619], [10.09, 9.16, 5.208], [9.466, 3.99, 11.889], [6.029, 2.026, 8.734], [10.256, 10.506, 18.078], [9.2, 10.286, 5.983], [0.853, 9.532, 9.57], [1.54, 3.725, 9.273], [1.511, 9.966, 11.053], [9.614, 5.577, 7.645], [7.518, 2.357, 11.243], [3.013, 5.355, 12.407], [9.709, 2.657, 9.58], [6.267, 6.156, 8.174], [7.761, 9.374, 12.322], [4.55, 5.86, 6.264], [2.74, 0.472, 10.873], [10.116, 6.56, 5.277], [7.469, 5.895, 5.958], [5.995, 3.833, 6.735], [8.076, 2.392, 7.192], [6.445, 0.562, 9.403], [0.674, 8.512, 14.304], [9.087, 5.544, 6.068], [8.633, 3.31, 10.65], [3.85, 4.76, 8.435], [0.206, 10.461, 11.888], [2.056, 8.72, 11.956], [7.908, 4.702, 9.9], [5.923, 6.269, 12.329], [6.465, 2.39, 7.217], [7.893, 0.142, 9.904], [0.397, 6.496, 9.796], [3.064, 2.519, 13.476], [8.725, 6.398, 17.522], [8.165, 2.432, 19.259], [4.773, 0.835, 21.149], [8.265, 2.097, 22.728], [10.024, 2.304, 19.812], [2.239, 1.662, 16.193], [0.527, 0.071, 14.1], [6.511, 3.248, 23.156], [6.842, 1.31, 16.458], [8.751, 1.693, 15.692], [10.012, 4.683, 21.625], [6.944, 4.832, 15.708], [4.773, 6.085, 21.143], [10.018, 0.807, 23.102], [1.262, 0.84, 21.144], [4.767, 7.345, 22.725], [8.15, 8.834, 17.278], [8.428, 3.749, 17.768], [10.021, 8.498, 23.155], [8.269, 8.813, 21.341], [4.77, 8.812, 21.336], [1.314, 3.262, 17.209], [1.821, 1.546, 13.688], [4.766, 2.097, 22.728], [6.223, 1.895, 19.15], [9.58, 7.636, 16.07], [2.4, 10.256, 15.691], [6.99, 5.265, 17.677], [10.681, 4.645, 19.06], [1.263, 2.098, 22.726], [10.205, 7.362, 19.461], [1.262, 3.564, 21.335], [1.265, 7.348, 22.721], [3.257, 2.116, 19.484], [6.331, 9.931, 14.364], [1.34, 6.313, 19.032], [6.522, 0.807, 23.099], [4.765, 3.559, 21.333], [3.015, 6.055, 23.087], [10.018, 9.935, 21.628], [8.261, 6.091, 21.144], [3.014, 4.678, 21.622], [8.263, 3.564, 21.337], [1.257, 6.088, 21.141], [9.636, 3.403, 15.437], [2.755, 4.681, 19.54], [3.333, 9.767, 19.521], [10.201, 4.685, 16.919], [5.146, 4.394, 17.315], [3.016, 8.495, 23.153], [0.829, 6.438, 17.082], [4.67, 0.705, 18.919], [6.311, 9.598, 19.575], [6.516, 6.055, 23.101], [0.252, 1.081, 15.75], [6.516, 8.497, 23.158], [4.857, 8.098, 19.26], [6.521, 9.93, 21.63], [8.273, 0.84, 21.146], [1.329, 2.79, 19.236], [8.436, 8.036, 19.116], [6.514, 4.682, 21.627], [4.781, 9.293, 17.536], [10.013, 3.249, 23.155], [3.016, 0.806, 23.095], [8.267, 7.345, 22.729], [3.014, 3.247, 23.153], [4.041, 1.491, 17.15], [9.695, 9.835, 19.462], [1.268, 8.815, 21.331], [10.012, 6.056, 23.097], [3.019, 9.931, 21.628], [9.066, 1.07, 17.698], [6.463, 7.039, 18.723], [9.729, 5.855, 15.186], [3.064, 7.394, 18.619], [2.392, 9.226, 17.51], [6.496, 9.782, 16.457], [1.267, 0.726, 18.162], [5.634, 2.954, 15.81], [4.253, 1.83, 12.58], [8.322, 4.543, 14.153], [10.679, 9.194, 17.117], [4.603, 3.683, 19.102], [8.144, 8.052, 14.695], [9.058, 9.16, 10.702], [10.143, 7.652, 12.141], [7.226, 1.01, 12.799], [5.91, 7.7, 13.083], [9.034, 0.576, 14.035], [6.647, 4.406, 19.559], [9.433, 5.974, 11.168]]}, "run_times": ["melt and quench of 2 cells with the learned potential PET-MAD, 64 runs (164 atoms): 4,088 to 6,541 s each on 4 vCPUs (AMD EPYC).", "r²SCAN relaxation in VASP, 127 runs (164 atoms): 902 to 9,894 s each on 16 vCPUs (AMD EPYC, Intel Xeon).", "HSE06 single point in VASP, 4 runs (164 atoms): 1,234 to 2,274 s each on 16 vCPUs (AMD EPYC).", "r²SCAN relaxation in VASP, with no result as it passed its time limit: 24,004 s on 16 vCPUs (AMD EPYC)."]}